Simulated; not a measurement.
{"formula": "CoAl", "space_group": "Pm-3m", "property": "relaxed structure and ground state", "method": {"name": "rVV10", "program": "VASP 6.6.1", "in_general": "The crystal is relaxed with density functional theory in VASP, a plane-wave PAW code, using rVV10, a nonlocal van der Waals functional, with spin. DFT starts from a learned potential's guess (PET-MAD or PET-OMat) where that lies near the starting structure, and from the starting structure too where the guess goes far. A few collinear magnetic orders are tried wherever a moment survives, and the relaxation keeps the starting symmetry unless such an order lowers it. All this is at 0 K, for perfectly ordered crystals, without zero-point energy, spin–orbit coupling or a Hubbard U. VASP gives the energies, forces and stresses, and our own optimiser moves the atoms and the cell, with the stress corrected for the finite cutoff."}, "structure": {"cell": {"a": 2.86}, "sites": [["Co", "1a", 0, 0, 0], ["Al", "1b", 0.5, 0.5, 0.5]], "relaxed_in": "rVV10", "starting_structure": "a calculated one from the Open Quantum Materials Database", "before_relaxation": {"space_group": "Pm-3m", "cell": {"a": 2.82}, "sites": [["Co", "1a", 0, 0, 0], ["Al", "1b", 0.5, 0.5, 0.5]]}}, "values": {"volume_Å3_per_atom": 11.69, "density_g_per_cm3": 6.1, "formation_energy_eV_per_atom": -0.6, "band_gap_eV": 0.0, "magnetic_order": "none"}, "notes_on_the_results": {"notes": ["Relaxed CoAl: space group Pm-3m, 2 atoms in the primitive cell, 11.69 Å³ per atom, 6.10 g/cm³", "Neighbours: Co has 8 Al at 2.48 Å and 6 Co at 2.86 Å. Al has 8 Co at 2.48 Å and 6 Al at 2.86 Å.", "Formation energy: −0.600 eV per atom, from ferromagnetic hcp Co (space group P6_3/mmc) and fcc Al (space group Fm-3m).", "Magnetism: no moments. No lower state came from starting with parallel or opposed spins. The first, coarse run had moments, which died in the relaxation.", "Band gap (rVV10): none, so it is a metal. The density of states at the Fermi level, averaged over about 0.1 eV, is 0.39 per eV per atom."]}, "run_times": {"this_calculation": ["VASP, rVV10 single point, 9 runs (light settings): from 8 s (2 atoms, 13×13×13 k-mesh) to 42 s (4 atoms, 1,024 k-points, spin-polarised) on 16 vCPUs, summing to 2.9 min.", "The learned potential PET-OMat, finite-difference Hessian to precondition DFT's relaxation, 3 runs (2 atoms): 9 to 10 s each on 4 vCPUs (AMD EPYC), summing to 28 s.", "VASP, rVV10 relaxation, 3 runs (2 atoms): from 35 s (2,048 k-points, spin-polarised, 2 steps) to 36 s (4,394 k-points, 3 steps) on 16 vCPUs, summing to 1.8 min.", "VASP, rVV10 single point with band energies (2 atoms, 2,048 k-points, bands at 176 k-points): 17 s on 16 vCPUs (Intel Xeon).", "Together these used 81 vCPU-minutes."]}}